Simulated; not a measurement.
{"layers_of": "SiH", "formula": "SiH", "series": "Only the coverage changes.", "face": "MnP-type RhSi(011)", "about": "Part of a network of reactions for the thermal atomic layer deposition of RhSi on itself. The slab was cut from the crystal at rev-vdW-DF2's lattice (a = 5.570, b = 3.107, c = 6.393 Å), and is 7.0 Å thick, with its lowest 50% of atoms held and Si outermost. In rev-vdW-DF2 it had the lowest surface energy of 38 endings of 9 low-index faces that aren't polar, each in its smallest cell, at chemical potentials midway between those of the film's equilibria with its two neighbouring solids. In rev-vdW-DF2's tests of this slab with Cl, CO and an adatom, a finer k-mesh than the energies' moved an energy of adsorption by up to 0.02 eV (1.2%), and more held layers by 0.05 eV (3.8%), where the percentages are of those energies' mean size. The film is taken to be this form of the crystal, though it may grow in another, or be amorphous.", "method": "Plane-wave PAW DFT in our DFT code. rev-vdW-DF2 made the structures and vibrations, from starts that learned potentials proposed, and r²SCAN+rVV10, optB88-vdW and RPBE are single points on those structures. optB88-vdW is close kin to rev-vdW-DF2, so their agreement shows little. RPBE has no dispersion, so it binds large fragments too weakly, to the slab and to each other. A star marks what is adsorbed. Energies are electronic, with no zero-point energy unless they say so. PET-MAD ran with D3 dispersion. The slab is Rh48Si48, with its lowest 48 atoms held, in a cell of 1.58 nm² by 25 Å, with a dipole correction. Its k-mesh is 2×2 shifted for structures and 2×2 shifted for energies, which are extrapolated from a Gaussian smearing of 0.2 eV. Each energy had a search for lower electronic states. rev-vdW-DF2's also tested for a magnet, and the other methods have spin only where it found one. Each layer is the lowest that was found with every copy whole and touching the slab, and with no atom of the slab over about 1.8 Å from its site. It has to repeat with the cell, so an order that doesn't fit is missed. Copies may not come within bonding distance, of about 1.25 single bonds, except by metal, Si or B atoms, or as bare P. Nothing here tests a layer against breaking up, or against a compound of the film.", "known_errors": ["Against 9 binding energies of H, O and small molecules on Ru, Rh and Ir, derived from measurements, the mean absolute error was 0.33 eV (29% of the mean size) in rev-vdW-DF2, 0.49 (43%) in r²SCAN+rVV10, 0.33 (29%) in optB88-vdW and 0.29 (25%) in RPBE. In rev-vdW-DF2, all of them were too strong. RPBE's error is mostly that of NH₃ and two alkanes, which it binds too weakly or not at all. In rev-vdW-DF2, 7 differences between them of over 0.2 eV (0.61 on average) were 25% off, and 100% had the right sign. So rev-vdW-DF2 missed our pass mark (0.2 eV and 25%, with differences under 50% off and 85% right in sign). Trends between faces are barely tested. No measured case had a halogen, a precursor or a large ligand, or was on Mo or a compound.", "Against the 7 densest layers seen in vacuum on Ru and Rh, the mean absolute error was 0.10 of a layer (17% of the mean size) in rev-vdW-DF2, 0.14 (23%) in r²SCAN+rVV10, 0.10 (17%) in optB88-vdW and 0.08 (14%) in RPBE. Ours end where one more molecule binds by under 30 kT, partly at assumed temperatures, and Cl's and Br's were 56% and 31% too dense in rev-vdW-DF2, though slow sticking may limit the measured ones. Against 2 measured falls of binding with coverage on Ru, the mean absolute error was 0.18 eV (41% of the mean size) in rev-vdW-DF2, 0.15 (34%) in r²SCAN+rVV10, 0.18 (40%) in optB88-vdW and 0.07 (16%) in RPBE. So rev-vdW-DF2 met our pass mark (20% in the layers, and 0.2 eV and 50% in the falls). No measured case was of a large ligand, or on Mo or a compound.", "For 42 random fragments and faces, a search twice as long from another seed differed by 0.010 eV a copy on average over 216 counts (4% of their mean change with coverage), and 0.24 at worst, where no atom of the slab had moved by over 0.8 Å. Where one had, it was 0.037 eV a copy on average over 69 counts (11% of their mean change with coverage), and 0.23 at worst.", "In 54 random cases with no spin in the narrower cells, VASP's r²SCAN+rVV10 gave the changes in a copy's mean energy with coverage within 0.011 eV of this program's on average (2.4% of their mean size), and 0.05 eV at worst."], "search": "At each count the learned potential PET-MAD began 64 to 128 relaxations, of ordered and random arrangements and of changes to the lowest. Another learned potential also ranked the lowest, with short anneals. DFT relaxed up to 4 of each count, and a lower one may exist.", "reaction": "SiH4(g) → SiH* + 1.5 H2(g)", "how_to_read": "A further copy's energy is the mean for those added since the row before. Structures have z from the clean slab's highest atom. Distances between copies leave out H. Only the last listed copy vibrates, with everything else still, and it needn't be a typical one.", "clean_face_in_rev-vdW-DF2": {"sides_Å": [[13.22, 0.0], [-5.57, 11.98]], "repeats_of_its_smallest_cell": 4, "work_function_eV": 4.84, "highest_atoms_Å": "Si 11.71 0.80 -1.38; Si 7.02 3.80 -1.38; Si -2.37 9.79 -1.38; Si 2.32 6.80 -1.38; Si 4.75 9.46 -1.38; Si 5.62 0.48 -1.38; Si 9.45 6.47 -1.38; Si 0.93 3.47 -1.38; Rh 2.45 9.17 -0.78; Rh 3.32 0.18 -0.78; Rh 7.15 6.17 -0.78; Rh -1.38 3.18 -0.78; Rh 7.72 1.59 -0.78; Rh 3.02 4.59 -0.78; Rh 6.85 10.58 -0.78; Rh -1.67 7.58 -0.78; Rh 4.15 11.64 -0.54; Rh 5.02 2.65 -0.54; Rh 8.85 8.64 -0.54; Rh 0.33 5.65 -0.54; Rh 4.55 7.17 -0.54; Rh -0.15 10.17 -0.54; Rh 9.24 4.18 -0.54; Rh 0.72 1.18 -0.54; Si 9.94 1.96 0.00; Si 5.25 4.96 0.00; Si -4.14 10.95 0.00; Si 0.55 7.96 0.00; Si 1.85 11.34 0.00; Si 2.72 2.35 0.00; Si 6.54 8.35 0.00; Si -1.97 5.35 0.00"}, "layers": [{"copies": 1, "per_nm²": 0.6, "each_further_copy_eV": {"rev-vdW-DF2": -0.63, "r²SCAN+rVV10": -0.62, "optB88-vdW": -0.51, "RPBE": -0.37, "range": "0.26 eV, 49% of their mean size (0.12 eV without RPBE)", "signs": "agree"}, "in_rev-vdW-DF2": {"copies_by_their_bonds": {"Si to 4 Rh and 2 Si": 1}, "bonds_to_the_slab_Å": {"Si–Rh": "2.44 to 2.95", "Si–Si": "2.47 to 2.54"}, "mean_bader_charge_e": 0.41, "work_function_eV": 4.74, "largest_move_of_a_slab_atom_Å": 0.26, "the_last_copy's_wavenumbers_cm-1": "165 217 305 464 488 2065", "structure_Å": "Si 2.44 6.56 0.88; H 2.38 6.64 2.38"}}, {"copies": 4, "per_nm²": 2.5, "each_further_copy_eV": {"rev-vdW-DF2": -0.84, "r²SCAN+rVV10": -0.83, "optB88-vdW": -0.72, "RPBE": -0.49, "range": "0.35 eV, 49% of their mean size (0.12 eV without RPBE)", "signs": "agree"}, "mean_of_all_copies_eV": {"rev-vdW-DF2": -0.78, "r²SCAN+rVV10": -0.78, "optB88-vdW": -0.67, "RPBE": -0.46}, "in_rev-vdW-DF2": {"copies_by_their_bonds": {"Si to 2 Rh and 1 Si": 3, "Si to 4 Rh and 2 Si": 1}, "bonds_to_the_slab_Å": {"Si–Rh": "2.40 to 2.87", "Si–Si": "2.36 to 2.74"}, "to_the_nearest_other_copy_Å": "2.36 to 5.32", "contacts_of_bonding_length_between_copies": {"Si–Si": 1}, "mean_bader_charge_e": 0.36, "work_function_eV": 4.65, "largest_move_of_a_slab_atom_Å": 0.4, "the_last_copy_is_bonded": "Si to 2 Rh and 1 Si", "the_last_copy's_wavenumbers_cm-1": "192 284 318 483 592 2069", "structure_Å": "Si -2.19 9.54 0.89; H -2.31 9.64 2.39; Si 2.87 7.93 1.23; H 3.14 8.72 2.49; Si 7.61 4.90 1.27; H 7.81 5.61 2.57; Si 6.59 2.76 1.27; H 6.31 2.21 2.64"}}, {"copies": 8, "per_nm²": 5.1, "each_further_copy_eV": {"rev-vdW-DF2": -0.73, "r²SCAN+rVV10": -0.72, "optB88-vdW": -0.61, "RPBE": -0.37, "range": "0.36 eV, 59% of their mean size (0.12 eV without RPBE)", "signs": "agree"}, "mean_of_all_copies_eV": {"rev-vdW-DF2": -0.76, "r²SCAN+rVV10": -0.75, "optB88-vdW": -0.64, "RPBE": -0.41}, "in_rev-vdW-DF2": {"copies_by_their_bonds": {"Si to 2 Rh and 1 Si": 5, "Si to 3 Rh and 2 Si": 1, "Si to 2 Rh": 1, "Si to 1 Rh and 2 Si": 1}, "bonds_to_the_slab_Å": {"Si–Rh": "2.36 to 2.82", "Si–Si": "2.40 to 2.91"}, "to_the_nearest_other_copy_Å": "2.37 to 2.98", "contacts_of_bonding_length_between_copies": {"Si–Si": 4}, "mean_bader_charge_e": 0.31, "work_function_eV": 4.62, "largest_move_of_a_slab_atom_Å": 0.39, "the_last_copy_is_bonded": "Si to 2 Rh and 1 Si", "the_last_copy's_wavenumbers_cm-1": "191 262 333 496 614 2057", "structure_Å": "Si -0.89 1.84 1.30; H -0.69 2.54 2.61; Si 5.65 11.72 1.30; H 5.38 11.16 2.67; Si 2.80 7.65 1.35; H 3.08 8.34 2.65; Si -2.38 9.13 1.13; H -2.30 8.63 2.55; Si 2.32 5.31 1.35; H 1.05 4.88 2.06; Si 3.98 3.62 1.85; H 4.53 3.08 3.14; Si 6.34 1.43 1.28; H 6.83 1.99 2.59; Si 4.69 -0.29 1.27; H 4.08 -0.48 2.63"}}, {"copies": 12, "per_nm²": 7.6, "each_further_copy_eV": {"rev-vdW-DF2": -0.61, "r²SCAN+rVV10": -0.64, "optB88-vdW": -0.53, "RPBE": -0.18, "range": "0.46 eV, 94% of their mean size (0.11 eV without RPBE)", "signs": "agree"}, "mean_of_all_copies_eV": {"rev-vdW-DF2": -0.71, "r²SCAN+rVV10": -0.71, "optB88-vdW": -0.6, "RPBE": -0.33}, "in_rev-vdW-DF2": {"copies_by_their_bonds": {"Si to 2 Rh and 1 Si": 6, "Si to 2 Rh": 2, "Si to 1 Rh and 1 Si": 2, "Si to 1 Si": 2}, "bonds_to_the_slab_Å": {"Si–Rh": "2.38 to 2.82", "Si–Si": "2.28 to 2.90"}, "to_the_nearest_other_copy_Å": "2.31 to 2.41", "contacts_of_bonding_length_between_copies": {"Si–Si": 8}, "mean_bader_charge_e": 0.25, "work_function_eV": 4.58, "largest_move_of_a_slab_atom_Å": 0.38, "the_last_copy_is_bonded": "Si to 2 Rh and 1 Si", "the_last_copy's_wavenumbers_cm-1": "190 293 323 509 590 2090", "structure_Å": "Si -1.51 8.73 1.39; H -0.80 8.05 2.54; Si 1.66 4.47 1.34; H 2.39 4.95 2.57; Si 12.01 2.01 1.46; H 11.38 2.82 2.57; Si 3.47 7.85 1.38; H 2.42 7.10 2.18; Si 8.17 5.48 1.30; H 9.17 6.39 1.98; Si 1.10 2.19 1.87; H 1.68 1.40 3.01; Si -3.75 9.17 1.68; H -4.48 8.85 2.95; Si -0.90 11.71 1.28; H -1.45 11.49 2.66; Si 11.27 -0.28 1.22; H 11.02 -0.92 2.57; Si 6.09 5.45 2.44; H 5.87 4.74 3.75; Si 5.58 7.81 2.43; H 5.97 8.52 3.70; Si 6.30 1.46 1.29; H 6.82 1.98 2.59"}}, {"copies": 16, "per_nm²": 10.1, "each_further_copy_eV": {"rev-vdW-DF2": -0.12, "r²SCAN+rVV10": -0.13, "optB88-vdW": -0.03, "RPBE": 0.24, "range": "0.37 eV, 285% of their mean size (0.10 eV without RPBE)", "signs": "differ, but only by RPBE's"}, "mean_of_all_copies_eV": {"rev-vdW-DF2": -0.56, "r²SCAN+rVV10": -0.56, "optB88-vdW": -0.46, "RPBE": -0.19}, "in_rev-vdW-DF2": {"copies_by_their_bonds": {"Si to 1 Rh and 1 Si": 4, "Si to 1 Si": 4, "Si to 2 Rh and 1 Si": 4, "Si to 2 Rh": 3, "Si to 1 Rh and 2 Si": 1}, "bonds_to_the_slab_Å": {"Si–Rh": "2.30 to 2.77", "Si–Si": "2.30 to 2.80"}, "to_the_nearest_other_copy_Å": "2.28 to 2.58", "contacts_of_bonding_length_between_copies": {"Si–Si": 13}, "mean_bader_charge_e": 0.21, "work_function_eV": 4.53, "largest_move_of_a_slab_atom_Å": 0.51, "the_last_copy_is_bonded": "Si to 1 Rh and 1 Si", "the_last_copy's_wavenumbers_cm-1": "207 227 412 563 666 2088", "structure_Å": "Si -1.24 8.97 1.83; H -0.77 9.43 3.19; Si 4.63 0.01 1.23; H 3.90 -0.08 2.55; Si -3.56 9.05 1.57; H -4.35 8.70 2.79; Si 1.09 1.96 1.83; H 1.38 1.51 3.23; Si 2.90 11.65 2.68; H 2.14 12.05 3.91; Si 6.68 11.63 1.31; H 7.34 10.89 2.46; Si 6.36 1.62 1.27; H 6.78 2.27 2.55; Si -0.93 6.57 1.94; H -0.35 6.05 3.23; Si 1.86 4.40 1.37; H 2.30 4.67 2.78; Si 8.17 5.37 1.28; H 9.07 6.35 2.01; Si 12.65 3.52 1.31; H 11.82 3.81 2.53; Si 3.76 7.57 1.57; H 2.76 6.64 2.21; Si 6.15 5.26 2.43; H 5.87 4.59 3.75; Si 10.43 0.85 2.23; H 10.81 1.58 3.50; Si 5.91 7.63 2.47; H 6.22 8.35 3.75; Si 2.58 9.45 2.16; H 1.35 9.02 2.90"}}, {"copies": 20, "per_nm²": 12.6, "each_further_copy_eV": {"rev-vdW-DF2": 0.27, "r²SCAN+rVV10": 0.32, "optB88-vdW": 0.39, "RPBE": 0.78, "range": "0.51 eV, 116% of their mean size (0.12 eV without RPBE)", "signs": "agree"}, "mean_of_all_copies_eV": {"rev-vdW-DF2": -0.4, "r²SCAN+rVV10": -0.39, "optB88-vdW": -0.29, "RPBE": 0.01}, "in_rev-vdW-DF2": {"copies_by_their_bonds": {"Si to 1 Rh and 1 Si": 10, "Si to 1 Si": 4, "Si to 1 Rh": 3, "Si to 2 Rh and 1 Si": 2, "no bond to the slab": 1}, "bonds_to_the_slab_Å": {"Si–Rh": "2.38 to 2.57", "Si–Si": "2.28 to 2.91"}, "to_the_nearest_other_copy_Å": "2.27 to 2.35", "contacts_of_bonding_length_between_copies": {"Si–Si": 21}, "mean_bader_charge_e": 0.14, "work_function_eV": 4.62, "largest_move_of_a_slab_atom_Å": 0.49, "the_last_copy_is_bonded": "no bond to the slab", "the_last_copy's_wavenumbers_cm-1": "170 328 369 508 624 1986", "structure_Å": "Si 2.69 5.40 1.49; H 3.69 4.81 2.47; Si 0.59 2.17 1.71; H 1.08 1.41 2.91; Si 0.55 4.54 1.70; H -0.25 5.04 2.88; Si 3.46 2.36 2.53; H 2.75 2.74 3.80; Si 3.62 0.14 1.86; H 2.78 -0.67 2.83; Si 11.53 2.37 1.71; H 10.93 3.32 2.71; Si 1.96 7.49 2.21; H 1.40 7.34 3.61; Si 6.60 5.15 1.94; H 5.95 6.03 2.96; Si 6.62 10.97 1.78; H 7.66 11.47 2.74; Si -3.63 9.42 1.80; H -4.18 9.40 3.19; Si 10.21 5.74 2.40; H 10.76 6.20 3.72; Si 0.11 11.10 1.82; H 0.61 10.42 3.06; Si 6.84 1.30 1.47; H 7.97 1.04 2.41; Si 4.75 12.26 1.79; H 3.99 12.24 3.08; Si 8.68 4.07 2.05; H 8.61 2.95 3.05; Si -1.52 8.70 1.30; H -0.96 7.95 2.48; Si 5.53 8.99 2.33; H 5.59 8.28 3.65; Si 3.31 9.28 1.61; H 2.76 10.40 2.45; Si 8.54 7.12 1.54; H 7.67 7.47 2.73; Si 5.67 3.01 2.53; H 6.10 3.10 3.98"}}, {"copies": 21, "per_nm²": 13.3, "each_further_copy_eV": {"rev-vdW-DF2": 0.49, "r²SCAN+rVV10": 0.49, "optB88-vdW": 0.83, "RPBE": 0.69, "range": "0.34 eV, 54% of their mean size (0.34 eV without RPBE)", "signs": "agree"}, "mean_of_all_copies_eV": {"rev-vdW-DF2": -0.35, "r²SCAN+rVV10": -0.35, "optB88-vdW": -0.24, "RPBE": 0.04}, "in_rev-vdW-DF2": {"copies_by_their_bonds": {"Si to 1 Rh and 1 Si": 9, "Si to 2 Rh and 1 Si": 5, "Si to 1 Si": 5, "Si to 2 Rh": 1, "Si to 1 Rh": 1}, "bonds_to_the_slab_Å": {"Si–Rh": "2.35 to 2.68", "Si–Si": "2.30 to 2.87"}, "to_the_nearest_other_copy_Å": "2.28 to 2.38", "contacts_of_bonding_length_between_copies": {"Si–Si": 28}, "mean_bader_charge_e": 0.14, "work_function_eV": 4.54, "largest_move_of_a_slab_atom_Å": 0.56, "the_last_copy_is_bonded": "Si to 1 Si", "the_last_copy's_wavenumbers_cm-1": "142 315 379 523 628 1947", "structure_Å": "Si 2.04 5.11 1.42; H 2.82 4.28 2.47; Si 0.75 1.97 1.91; H 1.28 1.34 3.16; Si -0.08 4.16 1.64; H -0.65 4.63 2.95; Si 3.48 2.41 2.59; H 2.97 2.56 4.00; Si 3.73 0.19 1.85; H 2.89 -0.65 2.77; Si 11.59 2.14 1.91; H 11.04 2.64 3.20; Si 4.08 7.04 2.19; H 4.26 5.85 3.09; Si 1.79 7.26 2.35; H 1.06 7.17 3.66; Si 6.96 5.16 1.92; H 6.43 5.89 3.11; Si 7.00 11.80 1.40; H 7.56 11.27 2.69; Si -3.62 9.48 1.90; H -4.07 9.68 3.32; Si 10.23 5.78 2.44; H 10.85 6.24 3.73; Si 0.21 11.16 1.85; H 0.71 10.53 3.11; Si 6.88 1.37 1.47; H 8.02 1.10 2.41; Si 4.71 12.03 1.75; H 4.24 12.03 3.17; Si 8.90 3.93 2.14; H 8.75 2.91 3.23; Si -1.54 8.72 1.29; H -0.96 7.94 2.44; Si 5.48 8.83 2.39; H 5.90 9.56 3.63; Si 3.60 9.73 1.23; H 2.58 9.99 2.31; Si 8.60 7.26 1.63; H 7.71 7.62 2.81; Si 5.64 3.15 2.37; H 6.05 3.39 3.82"}}, {"copies": 22, "per_nm²": 13.9, "each_further_copy_eV": {"rev-vdW-DF2": 1.11, "r²SCAN+rVV10": 1.31, "optB88-vdW": 1.26, "RPBE": 1.42, "range": "0.31 eV, 24% of their mean size (0.20 eV without RPBE)", "signs": "agree"}, "mean_of_all_copies_eV": {"rev-vdW-DF2": -0.29, "r²SCAN+rVV10": -0.27, "optB88-vdW": -0.17, "RPBE": 0.1}, "in_rev-vdW-DF2": {"copies_by_their_bonds": {"Si to 1 Rh and 1 Si": 7, "Si to 1 Si": 6, "Si to 2 Rh and 1 Si": 4, "Si to 1 Rh": 2, "Si to 2 Rh": 2, "no bond to the slab": 1}, "bonds_to_the_slab_Å": {"Si–Rh": "2.33 to 3.00", "Si–Si": "2.38 to 2.81"}, "to_the_nearest_other_copy_Å": "2.27 to 2.43", "contacts_of_bonding_length_between_copies": {"Si–Si": 32, "H–Si": 2}, "mean_bader_charge_e": 0.13, "work_function_eV": 4.44, "largest_move_of_a_slab_atom_Å": 0.55, "the_last_copy_is_bonded": "Si to 2 Rh", "the_last_copy's_wavenumbers_cm-1": "253 348 395 620 1114 1583", "structure_Å": "Si 3.16 2.83 2.53; H 2.62 2.60 3.92; Si -0.09 3.98 1.66; H -0.67 4.58 2.91; Si 1.76 7.20 2.33; H 1.09 7.10 3.67; Si 5.36 3.50 2.39; H 5.77 3.80 3.82; Si 0.61 1.66 1.81; H 1.31 0.92 2.92; Si 4.17 0.08 1.57; H 3.77 1.06 2.72; Si 7.36 4.99 1.80; H 6.86 5.67 3.05; Si 3.44 9.63 1.25; H 2.31 9.72 2.29; Si 11.58 1.95 1.98; H 11.14 2.62 3.26; Si 5.11 8.94 2.80; H 4.85 9.50 4.18; Si 10.06 5.46 2.41; H 10.53 5.93 3.77; Si -2.53 8.13 1.37; H -1.65 7.47 2.41; Si -0.44 9.82 2.00; H -0.55 9.18 3.36; Si 6.51 1.83 1.25; H 7.72 1.68 2.19; Si 0.90 11.66 2.39; H 1.22 12.09 3.80; Si 9.00 3.38 2.31; H 8.67 2.88 3.70; Si 8.53 7.20 1.66; H 7.87 7.85 2.84; Si -2.92 10.31 2.28; H -3.33 10.23 3.72; Si 10.33 -0.05 1.90; H 9.46 -0.01 3.13; Si 6.56 10.48 1.81; H 7.74 10.60 2.74; Si 4.10 7.01 2.13; H 4.34 5.83 3.06; Si 1.87 5.12 1.29; H 2.67 4.38 2.54"}}], "denser_layers": "With 23 copies PET-MAD's relaxations left no such layer: a copy broke up (26 starts); a copy rose out of contact with the slab (6 starts). DFT didn't try that count. So the last row is where the search ended, and a real layer may saturate before or after it.", "lower_structures": ["In rev-vdW-DF2, with 22 in the cell, a start in which a copy broke up ended 1.10 eV a cell lower, so that layer is at best metastable."], "whether_the_methods_agree_on_further_copies": {"margin_eV": 0.05, "on_each_member's_sign": {"agree": 7, "disagree": 1}, "on_each_pair's_order": {"agree": 25, "disagree": 1, "too_close_to_tell": 2}}, "run_times": ["a search for a fragment's layers with the learned potential PET-MAD (144 atoms): 4,597 s on 16 vCPUs (AMD EPYC).", "anneals by molecular dynamics, and relaxations with a learned potential, and not DFT, 8 runs (98 to 140 atoms): 106 to 117 s each on one shared H100.", "relaxations with a learned potential, and not DFT, 8 runs (98 to 140 atoms): 1 to 3 s each on one shared H100.", "rev-vdW-DF2 relaxation of a slab in our DFT code, 34 runs (96 to 140 atoms): 34 to 798 s each on 16 vCPUs (AMD EPYC).", "rev-vdW-DF2 single point on a slab in our DFT code, with a search for lower electronic states, 10 runs (96 to 140 atoms): 30 to 377 s each on 16 vCPUs (AMD EPYC).", "r²SCAN+rVV10 single point on a slab in our DFT code, with a search for lower electronic states, 9 runs (96 to 140 atoms): 138 to 284 s each on 16 vCPUs (AMD EPYC).", "optB88-vdW single point on a slab in our DFT code, with a search for lower electronic states, 9 runs (96 to 140 atoms): 26 to 67 s each on 16 vCPUs (AMD EPYC).", "RPBE single point on a slab in our DFT code, with a search for lower electronic states, 9 runs (96 to 140 atoms): 19 to 45 s each on 16 vCPUs (AMD EPYC, Intel Xeon).", "rev-vdW-DF2 force constants of an adsorbate by finite differences in our DFT code, 8 runs (98 to 140 atoms): 270 to 407 s each on 16 vCPUs (AMD EPYC)."]}